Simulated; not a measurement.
{"formula": "CaLaFeSnO6", "space_group": "Pc", "property": "refractive index and optical absorption", "method": {"name": "r²SCAN+U by independent particles, moved to HSE06's gap, without excitons, local fields, phonons or spin–orbit coupling", "program": "dft", "known_error": "We have no test on magnets, and in our tests on 54 other crystals with direct gaps over 1.2 eV, it missed the refractive index measured below the gap by 3% on average."}, "notes": ["In a magnet one shift for all transitions is crude, and those within an ion's own shell, which colour many such crystals, are missing. r²SCAN+U misplaces the f levels of La, so the transitions from or to them are unreliable.", "The onsets share the error of HSE06's gap. In our tests on 44 magnetic insulators of 3d metals, HSE06 missed the measured gap, mostly an edge of absorption, by 0.7 eV on average, and was usually too wide.", "The remaining notes are on the crystal's structure and ground state.", "In our tests on oxides, the gap in r²SCAN with a U missed measured ones by 0.5 eV on average, and was about as often too wide as too narrow.", "r²SCAN+U can choose the wrong magnetic order, or give one to a crystal that really has none."], "structure": {"cell": {"a": 5.551, "b": 5.66, "c": 9.651, "beta": 124.93}, "sites": [["Ca", "2a", 0, 0.2006, 0], ["La", "2a", 0.477, 0.2898, 0.4995], ["Fe", "2a", 0.2374, 0.2495, 0.7507], ["Sn", "2a", 0.7356, 0.2498, 0.2487], ["O", "2a", 0.0765, 0.0383, 0.296], ["O", "2a", 0.3889, 0.4566, 0.2002], ["O", "2a", 0.48, 0.0425, 0.7035], ["O", "2a", 0.5799, 0.2753, 0.9974], ["O", "2a", 0.9038, 0.2201, 0.5017], ["O", "2a", 0.9914, 0.4534, 0.7988]], "relaxed_in": "r²SCAN+U (U = 2.5 eV on Fe)", "starting_structure": "a calculated one from the Materials Project"}, "values": {"refractive_index_at_long_wavelengths": 2.06, "electronic_permittivity": 4.25, "refractive_index_at_589_nm": 2.12, "refractive_index_at_589_nm_by_polarisation": {"perpendicular to the ab plane": 2.11, "along b": 2.12, "along a": 2.13}, "birefringence_at_long_wavelengths": 0.019, "birefringence_at_589_nm": 0.02, "abbe_number": 25, "onset_of_direct_absorption_at_1_per_μm_eV": 3.88, "onset_above_band_gap_eV": 0.08, "onset_of_direct_absorption_at_10_per_μm_eV": 4.51, "direct_absorption_at_589_nm_per_μm": 0, "efficiency_of_an_ideal_solar_cell_0.5_μm_thick_by_direct_absorption_percent": 0.1}, "ground_state": {"method": "r²SCAN+U", "program": "dft", "energy_above_hull_meV_per_atom": 30, "magnetic_order": "antiferromagnetic"}, "notes_on_the_results": {"notes": ["Every transition is moved up by 1.01 eV, which makes the least direct gap 3.81 eV, as in HSE06. The band gap in HSE06 is 3.79 eV, and without phonons nothing is absorbed between the two.", "The transition across r²SCAN+U's least direct gap is forbidden or nearly so: its Kane energy 2|p|²/m is under 0.01 eV. The first transition at that point whose mean Kane energy is 1 eV or more lies 2.57 eV higher.", "The polarisations' onsets lie close together: their spread, from where one reaches 1 per μm to where all do, is 0.07 eV.", "Up to 11 eV, the mean ε₂, smoothed, has peaks of 2.8 at 4.7 eV, 3.3 at 5.5 eV, 3.9 at 7.3 eV and 4.9 at 9.6 eV."]}, "run_times": {"this_property": ["HSE06 single point with band energies (40 atoms, 16 k-points, bands at 3 k-points, spin-polarised): 2.0 min on 32 vCPUs (AMD EPYC).", "r²SCAN+U single point with independent-particle optics, 2 runs (40 atoms, 96 k-points, spin-polarised): 3.9 min (1 k-point for the optics, 148 empty bands) and 1.9 h (199 empty bands) on 16 vCPUs (AMD EPYC).", "Together these used 33 vCPU-hours."]}}